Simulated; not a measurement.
{"film": "organosilicate glass (SiCOH) with one methyl group to three Si", "gas": "HBr", "bond": "Si–O", "reaction": "Si–O + HBr → Si–Br + H–O", "method": "Plane-wave PAW DFT in VASP 6.6.1, at Γ, in fixed periodic cells with one molecule and no spin. The learned potential PET-MAD, with D3(BJ), proposed paths from each bond's roomiest sides, chose the bonds that DFT repeats, and chose the optimiser's steps. r²SCAN+rVV10 converged every minimum and saddle on its own forces at 400 eV, and relaxed down both sides of each saddle. Vibrations, and the energies that an outcome or a doubt quotes, are also at those settings. The other energies are single points at those structures, at 600 eV and with harder PAW datasets for most non-metals, in r²SCAN+rVV10, r²SCAN, rev-vdW-DF2 and PBE0-D3(BJ), of which the last three may prefer other structures. The top and the products were also tried as a triplet and with opposed spins, in r²SCAN+rVV10.", "cells": "The film is modelled by 5 periodic cells, with no surface, which were chosen from 12 for a low energy and a wide gap. Each was built from chosen groups, with no dangling bond, by Wooten, Winer and Weaire's bond switching on our own rough springs, at a chosen 1.72 g/cm³, so its chemistry is assumed, and a deposited film has more defects. The learned potential PET-MAD-S 1.6 then relaxed each, with or without a brief anneal, and kept whichever of 60 or more local disturbances lowered it, and r²SCAN+rVV10 relaxed it to zero stress. This record uses 3 of them, with their atoms relaxed again in VASP.", "atoms_in_a_cell": {"Si": 30, "C": 10, "O": 55, "H": 30}, "check_against_measurements": "These reactions missed our check against the literature, which is thin, and covers only H₂O and H₂ at Si–O, Ge–O, Si–Si and Si–N. With zero-point energies, r²SCAN+rVV10's lowest energies of reaction were 0.5 to 1.6 eV under four measured enthalpies, in silica, a sodium silicate and amorphous silicon, with one sign right. That mean error of 1.1 eV, or 530% of their size, misses both our first mark of 35% and the looser 0.3 eV that replaced it. Looking afterwards, we found each measured value between our lowest and typical ones, so these quickly made cells' most strained bonds are probably weaker than those that such measurements see. Only two of three measured orders were right, as H₂ came out harder to free from silicon than from its nitride. Two barriers met their mark of 25% on average, which says little: H₂'s release from silicon was 36% too high, and SiO₂'s typical barrier for H₂O matched a value that a model only extrapolates from the growth of cracks.", "known_errors": "In 14 such reactions of small molecules, all four functionals put the top too low against CCSD(T), by 0.16 to 0.23 eV on average (12 to 18%). So their agreement doesn't bound the error, and a rate may be 10³ to 10⁴ times too high at 25 °C, though tunnelling would raise the true one. Their energies of reaction were 0.03 to 0.05 eV off (4 to 8%). At 26 bonds in films, none of them a sulphide or selenide, our second DFT code agreed in r²SCAN+rVV10 to about 0.01 eV (1 to 2%). So did a 2×2×2 mesh, but for In₂O₃ and silicon's Si–Si, where it was 0.05 to 0.08 eV higher (3 to 13%). The search can miss the molecule's lowest pose near a bond, which leaves a barrier too low. The rest is by the learned potential. In a cell twice as wide, tops moved by 0.05 eV on average (3%) and products by 0.08 eV (13%), mostly down. The choice of random bonds leaves a typical value unsure by about 0.2 eV (11% of a top, and 27% of an energy of reaction), and a lowest value depends on these cells' few most strained bonds. In eight cases of silicon's compounds with no metal, a search with twice the effort moved no lowest or median top or energy of reaction by over 0.07 eV (7% of their mean size).", "definitions": "The molecule H–Y splits across one of the film's bonds M–X, to give M–Y and X–H. Here M is Si, X is O, and Y is the molecule's Br. Energies over the free gas include the strain of making room in a cell of fixed volume, which a surface would spare, and which can outweigh the bonds' own energies in a dense film or for a large molecule. The molecule reacts alone, inside the film. A second molecule, a surface, a charge or a radical can lower the barrier greatly. Other reactions, as where H goes to an atom that isn't bonded to M, weren't searched, and may be easier or end lower. These products too may lie lower once they have moved further apart. The top is the path's highest saddle, and the barrier counts from the lowest minimum found before it, which is usually the intact molecule near the bond or bound to M. Its way through the film to that minimum isn't included, and may be the slower step. The potential also proposed other forms of the molecule and of the products near the path's two ends, and the ways between those and the path weren't followed. The energy of reaction is that of the products' lowest form found. Where the film relaxed lower once the gas was taken away, energies count from that. Rates are for one bond, by harmonic transition-state theory, with no tunnelling or back reaction. Only the molecule, M, X and X's own H vibrate, none more softly than 60 cm⁻¹. A prefactor goes with the barrier as given, and so holds the zero-point term. The rate at 1 bar is the rate once there times the chance that a molecule is there, in equilibrium with an ideal gas, and free energies have each gas at 1 bar. The film needn't last at these temperatures.", "search": "The cells have 330 such bonds. The potential searched 24 at random, and 24 more whose tops or products were their cell's lowest in a quicker look at the rest. At the random ones it found a saddle at 21 and products that didn't last at 3. Those counts aren't DFT's.", "summary_eV": {"the lowest top over the free gas": {"r²SCAN+rVV10": 0.66, "r²SCAN": 0.93, "rev-vdW-DF2": 0.69, "PBE0-D3(BJ)": 0.63, "note": "M and X stay bonded."}, "the barrier at the bond with the lowest top": {"r²SCAN+rVV10": 1.1, "r²SCAN": 1.15, "rev-vdW-DF2": 1.16, "PBE0-D3(BJ)": 1.11, "note": "M and X stay bonded."}, "the lowest energy of reaction": {"r²SCAN+rVV10": -0.34, "r²SCAN": -0.13, "rev-vdW-DF2": -0.31, "PBE0-D3(BJ)": -0.44}, "a typical top over the free gas": {"r²SCAN+rVV10": 1.52, "r²SCAN": 1.81, "rev-vdW-DF2": 1.49, "PBE0-D3(BJ)": 1.5, "note": "It's over 3 bonds. M and X stay bonded at 2 of them. A doubt at one of them: The path's own end is only 0.01 eV under its top, so the way on to the products' lowest form may pass higher."}, "a typical barrier": {"r²SCAN+rVV10": 1.67, "r²SCAN": 1.69, "rev-vdW-DF2": 1.61, "PBE0-D3(BJ)": 1.65, "note": "It's over 3 bonds. M and X stay bonded at 2 of them. A doubt at one of them: The path's own end is only 0.01 eV under its top, so the way on to the products' lowest form may pass higher."}, "a typical energy of reaction": {"r²SCAN+rVV10": 1.2, "r²SCAN": 1.49, "rev-vdW-DF2": 1.2, "PBE0-D3(BJ)": 1.16, "note": "It's over 3 bonds. M and X stay bonded at 2 of them."}}, "methods_agree_on": {"the sign of the lowest energy of reaction": true, "the sign of a typical energy of reaction": true, "the order of the bonds' tops": false, "the order of their energies of reaction": true}, "bonds": [{"cell": 1, "atoms_M_and_X": [16, 77], "chosen_for": "low products", "outcome": "The path has one saddle. With the rest of the film held, the reacting atoms have no unstable vibration at the top, so their softest stands in for it, and any rate is rougher.", "over_the_free_gas_and_the_bare_film_eV": {"before the top": {"r²SCAN+rVV10": 0.06, "r²SCAN": 0.35, "rev-vdW-DF2": 0.11, "PBE0-D3(BJ)": 0.07}, "top": {"r²SCAN+rVV10": 1.0, "r²SCAN": 1.29, "rev-vdW-DF2": 0.93, "PBE0-D3(BJ)": 0.99}, "products": {"r²SCAN+rVV10": -0.34, "r²SCAN": -0.13, "rev-vdW-DF2": -0.31, "PBE0-D3(BJ)": -0.44}}, "barrier_eV": {"r²SCAN+rVV10": 0.94, "r²SCAN": 0.93, "rev-vdW-DF2": 0.82, "PBE0-D3(BJ)": 0.92}, "r²SCAN+rVV10": {"zero-point_energies_to_add_eV": {"before the top": 0.05, "top": 0.1, "products": 0.13}, "bare_film": {"M's_neighbours_Å": "O 1.63, O 1.63, O 1.65, C 1.83", "X's_neighbours_Å": "Si 1.63, Si 1.63", "angles_at_X_from_M_degrees": [151], "distances_Å": {"M–X": 1.63}, "Bader_charges": {"M": 3.15, "X": -1.65}, "gap_at_Γ_eV": {"r²SCAN+rVV10": 6.2, "PBE0-D3(BJ)": 8.0}}, "before the top": {"distances_Å": {"M–X": 1.66, "M–Y": 3.74, "Y–H": 1.44, "X–H": 1.88}, "Bader_charges": {"M": 3.14, "X": -1.64, "Y": -0.2, "H": 0.21}, "Y's_neighbours_Å": "H 1.44", "gap_at_Γ_eV": {"r²SCAN+rVV10": 5.53, "PBE0-D3(BJ)": 7.15}}, "top": {"distances_Å": {"M–X": 1.99, "M–Y": 2.64, "Y–H": 2.0, "X–H": 1.01}, "Bader_charges": {"M": 2.97, "X": -1.54, "Y": -0.63, "H": 0.64}, "gap_at_Γ_eV": {"r²SCAN+rVV10": 4.85, "PBE0-D3(BJ)": 6.39}}, "products": {"distances_Å": {"M–X": 4.24, "M–Y": 2.24, "Y–H": 2.5, "X–H": 0.97}, "Bader_charges": {"M": 3.03, "X": -1.45, "Y": -0.7, "H": 0.63}, "Y's_neighbours_Å": "Si 2.24", "gap_at_Γ_eV": {"r²SCAN+rVV10": 5.98, "PBE0-D3(BJ)": 7.62}}, "atoms_about_M_at_the_top_Å": "Si(M) 0.00 0.00 0.00; O 1.33 -0.29 0.87; O -1.30 -0.22 1.02; C -0.17 1.83 -0.32; O(X) -0.37 -1.79 -0.77; H(H) -0.08 -1.55 -1.71; H 0.82 2.24 -0.56; H -0.60 2.31 0.56; H -0.82 2.01 -1.18; Br(Y) 1.03 -0.05 -2.43; Si -0.14 -3.47 -0.52; O 0.73 -3.59 0.84; O 0.75 -3.95 -1.79; C -1.67 -4.47 -0.48; H -0.40 0.47 -4.97", "rates": {"25 °C": {"log10_prefactor_per_s": 11.2, "log10_rate_once_there_per_s": -4.7, "log10_rate_at_1_bar_per_s": -13.8, "its_range_over_the_methods": [-18.6, -12.5], "free_energy_of_reaction_eV": 0.23}, "400 °C": {"log10_prefactor_per_s": 11.7, "log10_rate_once_there_per_s": 4.6, "log10_rate_at_1_bar_per_s": -3.4, "its_range_over_the_methods": [-5.5, -2.8], "free_energy_of_reaction_eV": 0.78}, "900 °C": {"log10_prefactor_per_s": 11.8, "log10_rate_once_there_per_s": 7.7, "log10_rate_at_1_bar_per_s": 0.3, "its_range_over_the_methods": [-1.0, 0.6], "free_energy_of_reaction_eV": 1.48}}}}, {"cell": 1, "atoms_M_and_X": [29, 54], "chosen_for": "being typical", "no_result": "r²SCAN+rVV10 gave no result here. The products fell back."}, {"cell": 2, "atoms_M_and_X": [5, 76], "chosen_for": "being typical", "outcome": "The path has one saddle. The barrier counts from another minimum of the molecule's, which lies 0.06 eV under the path's start. With the rest of the film held, the reacting atoms have no unstable vibration at the top, so their softest stands in for it, and any rate is rougher. M and X stay bonded in the products.", "over_the_free_gas_and_the_bare_film_eV": {"before the top": {"r²SCAN+rVV10": -0.01, "r²SCAN": 0.27, "rev-vdW-DF2": 0.08, "PBE0-D3(BJ)": -0.01}, "top": {"r²SCAN+rVV10": 1.39, "r²SCAN": 1.68, "rev-vdW-DF2": 1.42, "PBE0-D3(BJ)": 1.38}, "products": {"r²SCAN+rVV10": 1.22, "r²SCAN": 1.5, "rev-vdW-DF2": 1.27, "PBE0-D3(BJ)": 1.18}}, "barrier_eV": {"r²SCAN+rVV10": 1.4, "r²SCAN": 1.41, "rev-vdW-DF2": 1.34, "PBE0-D3(BJ)": 1.38}, "r²SCAN+rVV10": {"zero-point_energies_to_add_eV": {"before the top": 0.05, "top": 0.13, "products": 0.15}, "bare_film": {"M's_neighbours_Å": "O 1.60, O 1.61, O 1.62, O 1.62", "X's_neighbours_Å": "Si 1.62, Si 1.62", "angles_at_X_from_M_degrees": [137], "distances_Å": {"M–X": 1.62}, "Bader_charges": {"M": 3.27, "X": -1.63}, "gap_at_Γ_eV": {"r²SCAN+rVV10": 6.16, "PBE0-D3(BJ)": 7.95}}, "before the top": {"distances_Å": {"M–X": 1.62, "M–Y": 3.77, "Y–H": 1.44, "X–H": 2.55}, "Bader_charges": {"M": 3.27, "X": -1.64, "Y": -0.23, "H": 0.23}, "Y's_neighbours_Å": "H 1.44", "gap_at_Γ_eV": {"r²SCAN+rVV10": 5.5, "PBE0-D3(BJ)": 7.12}}, "top": {"distances_Å": {"M–X": 1.98, "M–Y": 2.37, "Y–H": 2.69, "X–H": 0.97}, "Bader_charges": {"M": 3.14, "X": -1.49, "Y": -0.68, "H": 0.65}, "gap_at_Γ_eV": {"r²SCAN+rVV10": 5.06, "PBE0-D3(BJ)": 6.68}}, "products": {"distances_Å": {"M–X": 1.93, "M–Y": 2.32, "Y–H": 3.69, "X–H": 1.0}, "Bader_charges": {"M": 3.15, "X": -1.54, "Y": -0.68, "H": 0.67}, "Y's_neighbours_Å": "Si 2.32", "gap_at_Γ_eV": {"r²SCAN+rVV10": 5.01, "PBE0-D3(BJ)": 6.63}}, "atoms_about_M_at_the_top_Å": "Si(M) 0.00 0.00 0.00; O -1.31 -0.06 -0.95; O -0.28 -0.36 1.58; O 0.79 -1.42 -0.33; O(X) -0.48 1.82 0.61; Br(Y) 1.60 1.30 -1.17; H(H) 0.31 2.21 1.01; Si 2.36 -1.64 -0.05; Si -1.56 -0.41 -2.52; Si -1.51 3.00 0.04; O -1.83 1.36 2.89; H 1.74 2.13 2.50; O -2.98 2.38 -0.12; O -0.86 3.48 -1.33; H 2.95 2.53 1.24; C 2.80 2.06 2.22; O -1.39 4.09 1.22", "rates": {"25 °C": {"log10_prefactor_per_s": 10.8, "log10_rate_once_there_per_s": -12.9, "log10_rate_at_1_bar_per_s": -20.9, "its_range_over_the_methods": [-25.7, -20.6], "free_energy_of_reaction_eV": 1.83}, "400 °C": {"log10_prefactor_per_s": 11.6, "log10_rate_once_there_per_s": 1.1, "log10_rate_at_1_bar_per_s": -6.5, "its_range_over_the_methods": [-8.6, -6.4], "free_energy_of_reaction_eV": 2.43}, "900 °C": {"log10_prefactor_per_s": 11.9, "log10_rate_once_there_per_s": 5.9, "log10_rate_at_1_bar_per_s": -1.4, "its_range_over_the_methods": [-2.7, -1.4], "free_energy_of_reaction_eV": 3.2}}}}, {"cell": 3, "atoms_M_and_X": [5, 46], "chosen_for": "being typical", "outcome": "The path has one saddle. With the rest of the film held, the reacting atoms have no unstable vibration at the top, so their softest stands in for it, and any rate is rougher.", "over_the_free_gas_and_the_bare_film_eV": {"before the top": {"r²SCAN+rVV10": -0.44, "r²SCAN": -0.22, "rev-vdW-DF2": -0.47, "PBE0-D3(BJ)": -0.48}, "top": {"r²SCAN+rVV10": 1.64, "r²SCAN": 1.91, "rev-vdW-DF2": 1.54, "PBE0-D3(BJ)": 1.6}, "products": {"r²SCAN+rVV10": 1.27, "r²SCAN": 1.55, "rev-vdW-DF2": 1.22, "PBE0-D3(BJ)": 1.24}}, "barrier_eV": {"r²SCAN+rVV10": 2.09, "r²SCAN": 2.13, "rev-vdW-DF2": 2.01, "PBE0-D3(BJ)": 2.08}, "r²SCAN+rVV10": {"zero-point_energies_to_add_eV": {"before the top": 0.04, "top": 0.13, "products": 0.14}, "bare_film": {"M's_neighbours_Å": "O 1.61, O 1.61, O 1.62, O 1.63", "X's_neighbours_Å": "Si 1.61, Si 1.62", "angles_at_X_from_M_degrees": [138], "distances_Å": {"M–X": 1.61}, "Bader_charges": {"M": 3.26, "X": -1.64}, "gap_at_Γ_eV": {"r²SCAN+rVV10": 6.27, "PBE0-D3(BJ)": 8.08}}, "before the top": {"distances_Å": {"M–X": 1.61, "M–Y": 4.4, "Y–H": 1.44, "X–H": 3.43}, "Bader_charges": {"M": 3.26, "X": -1.64, "Y": -0.2, "H": 0.19}, "Y's_neighbours_Å": "H 1.44", "gap_at_Γ_eV": {"r²SCAN+rVV10": 5.77, "PBE0-D3(BJ)": 7.44}}, "top": {"distances_Å": {"M–X": 2.25, "M–Y": 2.3, "Y–H": 2.25, "X–H": 0.98}, "Bader_charges": {"M": 3.12, "X": -1.48, "Y": -0.66, "H": 0.65}, "gap_at_Γ_eV": {"r²SCAN+rVV10": 5.64, "PBE0-D3(BJ)": 7.31}}, "products": {"distances_Å": {"M–X": 2.58, "M–Y": 2.21, "Y–H": 3.26, "X–H": 0.97}, "Bader_charges": {"M": 3.13, "X": -1.47, "Y": -0.68, "H": 0.64}, "Y's_neighbours_Å": "Si 2.21", "gap_at_Γ_eV": {"r²SCAN+rVV10": 5.64, "PBE0-D3(BJ)": 7.34}}, "atoms_about_M_at_the_top_Å": "Si(M) 0.00 0.00 0.00; O -0.12 1.06 -1.22; O 0.90 -1.22 -0.61; O -1.48 -0.71 0.25; O(X) -0.98 1.54 1.33; Br(Y) 1.71 0.70 1.36; H(H) -0.14 1.95 1.61; Si -1.26 1.18 -2.37; Si -2.74 -0.86 -0.79; Si -2.21 1.69 2.43; O -2.13 0.55 3.55; O -3.61 1.63 1.68; O -1.33 4.45 0.74; O -2.00 3.20 2.99; O 0.50 3.90 2.79; Si -1.01 4.33 2.34", "rates": {"25 °C": {"log10_prefactor_per_s": 10.1, "log10_rate_once_there_per_s": -25.1, "log10_rate_at_1_bar_per_s": -25.5, "its_range_over_the_methods": [-29.8, -24.0], "free_energy_of_reaction_eV": 1.86}, "400 °C": {"log10_prefactor_per_s": 10.8, "log10_rate_once_there_per_s": -4.8, "log10_rate_at_1_bar_per_s": -8.6, "its_range_over_the_methods": [-10.6, -7.8], "free_energy_of_reaction_eV": 2.43}, "900 °C": {"log10_prefactor_per_s": 11.0, "log10_rate_once_there_per_s": 2.0, "log10_rate_at_1_bar_per_s": -2.8, "its_range_over_the_methods": [-3.9, -2.3], "free_energy_of_reaction_eV": 3.16}}}}, {"cell": 3, "atoms_M_and_X": [8, 63], "chosen_for": "being typical", "outcome": "The path has one saddle. The products' lowest form is 0.40 eV under the path's own end. M and X stay bonded in the products.", "over_the_free_gas_and_the_bare_film_eV": {"before the top": {"r²SCAN+rVV10": 0.0, "r²SCAN": 0.32, "rev-vdW-DF2": 0.06, "PBE0-D3(BJ)": 0.02}, "top": {"r²SCAN+rVV10": 1.51, "r²SCAN": 1.85, "rev-vdW-DF2": 1.52, "PBE0-D3(BJ)": 1.51}, "products": {"r²SCAN+rVV10": 1.1, "r²SCAN": 1.42, "rev-vdW-DF2": 1.12, "PBE0-D3(BJ)": 1.07}}, "barrier_eV": {"r²SCAN+rVV10": 1.51, "r²SCAN": 1.53, "rev-vdW-DF2": 1.47, "PBE0-D3(BJ)": 1.49}, "r²SCAN+rVV10": {"zero-point_energies_to_add_eV": {"before the top": 0.05, "top": 0.12, "products": 0.15}, "top's_imaginary_wavenumber_with_the_rest_of_the_film_held_per_cm": 64, "bare_film": {"M's_neighbours_Å": "O 1.63, O 1.63, O 1.64, C 1.83", "X's_neighbours_Å": "Si 1.62, Si 1.63", "angles_at_X_from_M_degrees": [144], "distances_Å": {"M–X": 1.63}, "Bader_charges": {"M": 3.15, "X": -1.64}, "gap_at_Γ_eV": {"r²SCAN+rVV10": 6.27, "PBE0-D3(BJ)": 8.08}}, "before the top": {"distances_Å": {"M–X": 1.63, "M–Y": 3.64, "Y–H": 1.43, "X–H": 3.39}, "Bader_charges": {"M": 3.15, "X": -1.64, "Y": -0.14, "H": 0.17}, "Y's_neighbours_Å": "H 1.43", "gap_at_Γ_eV": {"r²SCAN+rVV10": 5.86, "PBE0-D3(BJ)": 7.5}}, "top": {"distances_Å": {"M–X": 1.83, "M–Y": 2.74, "Y–H": 2.59, "X–H": 0.99}, "Bader_charges": {"M": 3.03, "X": -1.53, "Y": -0.71, "H": 0.67}, "gap_at_Γ_eV": {"r²SCAN+rVV10": 4.27, "PBE0-D3(BJ)": 5.82}}, "products": {"distances_Å": {"M–X": 1.83, "M–Y": 2.46, "Y–H": 3.86, "X–H": 0.98}, "Bader_charges": {"M": 3.04, "X": -1.53, "Y": -0.7, "H": 0.68}, "Y's_neighbours_Å": "Si 2.46", "gap_at_Γ_eV": {"r²SCAN+rVV10": 4.77, "PBE0-D3(BJ)": 6.36}}, "atoms_about_M_at_the_top_Å": "Si(M) 0.00 0.00 0.00; O -0.70 -0.91 1.16; O -0.49 1.50 0.55; C 1.79 0.34 -0.18; O(X) -1.11 0.04 -1.45; H(H) -1.54 -0.85 -1.41; H 2.08 0.88 0.72; H 1.95 1.03 -1.01; H 2.42 -0.53 -0.32; Br(Y) 0.51 -2.42 -1.18; Si -1.01 1.89 2.01; H 1.55 -0.19 -2.71; Si -0.81 0.27 -3.17; C 0.93 -0.07 -3.59; O -2.58 -2.66 0.46; O -1.28 1.78 -3.51; O -3.17 -2.13 -2.01; O -1.90 -0.74 -3.81; Si -3.80 -2.36 -0.54; Si -2.70 -2.12 -3.55", "rates": {"25 °C": {"log10_prefactor_per_s": 11.1, "log10_rate_once_there_per_s": -14.3, "log10_rate_at_1_bar_per_s": -22.4, "its_range_over_the_methods": [-28.1, -22.4], "free_energy_of_reaction_eV": 1.7}, "400 °C": {"log10_prefactor_per_s": 11.8, "log10_rate_once_there_per_s": 0.5, "log10_rate_at_1_bar_per_s": -7.0, "its_range_over_the_methods": [-9.5, -7.0], "free_energy_of_reaction_eV": 2.28}, "900 °C": {"log10_prefactor_per_s": 12.0, "log10_rate_once_there_per_s": 5.5, "log10_rate_at_1_bar_per_s": -1.6, "its_range_over_the_methods": [-3.1, -1.6], "free_energy_of_reaction_eV": 3.02}}}, "doubts": ["Some of these results are doubtful; see the notes after them."], "notes_on_the_results": {"doubts": ["The path's own end is only 0.01 eV under its top, so the way on to the products' lowest form may pass higher."]}}, {"cell": 3, "atoms_M_and_X": [14, 84], "chosen_for": "a low top", "outcome": "The path has one saddle. With the rest of the film held, the reacting atoms have no unstable vibration at the top, so their softest stands in for it, and any rate is rougher. M and X stay bonded in the products.", "over_the_free_gas_and_the_bare_film_eV": {"before the top": {"r²SCAN+rVV10": -0.44, "r²SCAN": -0.22, "rev-vdW-DF2": -0.47, "PBE0-D3(BJ)": -0.48}, "top": {"r²SCAN+rVV10": 0.66, "r²SCAN": 0.93, "rev-vdW-DF2": 0.69, "PBE0-D3(BJ)": 0.63}, "products": {"r²SCAN+rVV10": 0.31, "r²SCAN": 0.61, "rev-vdW-DF2": 0.37, "PBE0-D3(BJ)": 0.24}}, "barrier_eV": {"r²SCAN+rVV10": 1.1, "r²SCAN": 1.15, "rev-vdW-DF2": 1.16, "PBE0-D3(BJ)": 1.11}, "r²SCAN+rVV10": {"zero-point_energies_to_add_eV": {"before the top": 0.04, "top": 0.07, "products": 0.13}, "bare_film": {"M's_neighbours_Å": "O 1.62, O 1.62, O 1.63, O 1.63", "X's_neighbours_Å": "Si 1.62, Si 1.65", "angles_at_X_from_M_degrees": [122], "distances_Å": {"M–X": 1.62}, "Bader_charges": {"M": 3.26, "X": -1.63}, "gap_at_Γ_eV": {"r²SCAN+rVV10": 6.27, "PBE0-D3(BJ)": 8.08}}, "before the top": {"distances_Å": {"M–X": 1.63, "M–Y": 4.54, "Y–H": 1.44, "X–H": 2.01}, "Bader_charges": {"M": 3.25, "X": -1.62, "Y": -0.19, "H": 0.19}, "Y's_neighbours_Å": "H 1.44", "gap_at_Γ_eV": {"r²SCAN+rVV10": 5.77, "PBE0-D3(BJ)": 7.44}}, "top": {"distances_Å": {"M–X": 1.79, "M–Y": 2.84, "Y–H": 1.88, "X–H": 1.06}, "Bader_charges": {"M": 3.18, "X": -1.55, "Y": -0.63, "H": 0.61}, "gap_at_Γ_eV": {"r²SCAN+rVV10": 4.88, "PBE0-D3(BJ)": 6.47}}, "products": {"distances_Å": {"M–X": 2.11, "M–Y": 2.28, "Y–H": 2.35, "X–H": 0.97}, "Bader_charges": {"M": 3.13, "X": -1.48, "Y": -0.67, "H": 0.65}, "Y's_neighbours_Å": "Si 2.28", "gap_at_Γ_eV": {"r²SCAN+rVV10": 5.75, "PBE0-D3(BJ)": 7.4}}, "atoms_about_M_at_the_top_Å": "Si(M) 0.00 0.00 0.00; O -0.77 -1.25 0.69; O -0.44 1.41 0.68; O -0.64 0.19 -1.49; O(X) 1.52 -0.04 0.94; H(H) 2.17 -0.50 0.25; Br(Y) 2.11 -1.14 -1.51; Si 1.66 -0.39 2.61; O 0.23 -0.04 3.24; H 2.95 1.83 -0.26; H 1.26 -2.73 2.22; C 2.04 -2.17 2.74; O 2.82 0.58 3.16; H 3.01 -2.42 2.28", "rates": {"25 °C": {"log10_prefactor_per_s": 11.3, "log10_rate_once_there_per_s": -7.3, "log10_rate_at_1_bar_per_s": -7.7, "its_range_over_the_methods": [-12.0, -7.5], "free_energy_of_reaction_eV": 0.89}, "400 °C": {"log10_prefactor_per_s": 11.4, "log10_rate_once_there_per_s": 3.2, "log10_rate_at_1_bar_per_s": -0.6, "its_range_over_the_methods": [-2.6, -0.3], "free_energy_of_reaction_eV": 1.44}, "900 °C": {"log10_prefactor_per_s": 11.4, "log10_rate_once_there_per_s": 6.7, "log10_rate_at_1_bar_per_s": 1.9, "its_range_over_the_methods": [0.7, 2.0], "free_energy_of_reaction_eV": 2.15}}}}, {"cell": 3, "atoms_M_and_X": [18, 84], "chosen_for": "a low top", "outcome": "The path has one saddle. With the rest of the film held, the reacting atoms have no unstable vibration at the top, so their softest stands in for it, and any rate is rougher.", "over_the_free_gas_and_the_bare_film_eV": {"before the top": {"r²SCAN+rVV10": -0.44, "r²SCAN": -0.22, "rev-vdW-DF2": -0.47, "PBE0-D3(BJ)": -0.48}, "top": {"r²SCAN+rVV10": 0.74, "r²SCAN": 1.01, "rev-vdW-DF2": 0.64, "PBE0-D3(BJ)": 0.71}, "products": {"r²SCAN+rVV10": 0.23, "r²SCAN": 0.5, "rev-vdW-DF2": 0.27, "PBE0-D3(BJ)": 0.13}}, "barrier_eV": {"r²SCAN+rVV10": 1.17, "r²SCAN": 1.23, "rev-vdW-DF2": 1.11, "PBE0-D3(BJ)": 1.19}, "r²SCAN+rVV10": {"zero-point_energies_to_add_eV": {"before the top": 0.04, "top": 0.11, "products": 0.12}, "bare_film": {"M's_neighbours_Å": "O 1.62, O 1.63, O 1.65, C 1.84", "X's_neighbours_Å": "Si 1.62, Si 1.65", "angles_at_X_from_M_degrees": [122], "distances_Å": {"M–X": 1.65}, "Bader_charges": {"M": 3.16, "X": -1.63}, "gap_at_Γ_eV": {"r²SCAN+rVV10": 6.27, "PBE0-D3(BJ)": 8.08}}, "before the top": {"distances_Å": {"M–X": 1.67, "M–Y": 4.31, "Y–H": 1.44, "X–H": 2.01}, "Bader_charges": {"M": 3.15, "X": -1.62, "Y": -0.19, "H": 0.19}, "Y's_neighbours_Å": "H 1.44", "gap_at_Γ_eV": {"r²SCAN+rVV10": 5.77, "PBE0-D3(BJ)": 7.44}}, "top": {"distances_Å": {"M–X": 2.12, "M–Y": 2.43, "Y–H": 2.32, "X–H": 0.97}, "Bader_charges": {"M": 2.99, "X": -1.5, "Y": -0.67, "H": 0.67}, "gap_at_Γ_eV": {"r²SCAN+rVV10": 5.33, "PBE0-D3(BJ)": 6.97}}, "products": {"distances_Å": {"M–X": 4.01, "M–Y": 2.24, "Y–H": 2.26, "X–H": 0.97}, "Bader_charges": {"M": 3.01, "X": -1.46, "Y": -0.69, "H": 0.63}, "Y's_neighbours_Å": "Si 2.24", "gap_at_Γ_eV": {"r²SCAN+rVV10": 6.25, "PBE0-D3(BJ)": 8.01}}, "atoms_about_M_at_the_top_Å": "Si(M) 0.00 0.00 0.00; O 0.80 0.75 1.22; O -1.52 0.61 0.32; C -0.13 -1.82 0.24; O(X) -0.72 0.08 -1.99; H -0.62 -2.01 1.20; Br(Y) 2.02 0.17 -1.35; H -0.74 -2.27 -0.55; H 0.85 -2.31 0.23; H(H) 0.05 0.11 -2.59; Si -2.25 0.53 -2.41; O -3.22 -0.60 -1.77; O -2.52 2.02 -1.88; H 1.07 2.12 -3.06; O -2.50 0.64 -4.02", "rates": {"25 °C": {"log10_prefactor_per_s": 10.5, "log10_rate_once_there_per_s": -9.4, "log10_rate_at_1_bar_per_s": -9.8, "its_range_over_the_methods": [-14.1, -8.4], "free_energy_of_reaction_eV": 0.79}, "400 °C": {"log10_prefactor_per_s": 11.2, "log10_rate_once_there_per_s": 2.4, "log10_rate_at_1_bar_per_s": -1.4, "its_range_over_the_methods": [-3.4, -0.7], "free_energy_of_reaction_eV": 1.33}, "900 °C": {"log10_prefactor_per_s": 11.4, "log10_rate_once_there_per_s": 6.3, "log10_rate_at_1_bar_per_s": 1.5, "its_range_over_the_methods": [0.3, 1.9], "free_energy_of_reaction_eV": 2.0}}}}], "run_times": ["r²SCAN+rVV10 relaxation of the film alone, in VASP, 3 runs (125 atoms): 247 to 296 s each on 16 vCPUs (AMD EPYC, Intel Xeon).", "a search for the reaction's paths with the learned potential PET-MAD and D3(BJ), 3 runs (127 atoms): 5,085 to 8,044 s each on 8 vCPUs (Intel Xeon).", "r²SCAN+rVV10 search for the saddle and its two sides, in VASP, with the learned potential PET-MAD choosing the steps, 7 runs (127 atoms): 1,712 to 11,638 s each on 16 vCPUs (AMD EPYC, Intel Xeon).", "r²SCAN+rVV10 relaxation of the products, in VASP, with the learned potential PET-MAD choosing the steps, 7 runs (127 atoms): 214 to 540 s each on 16 vCPUs (AMD EPYC, Intel Xeon).", "single points in r²SCAN+rVV10, then rev-vdW-DF2, then r²SCAN, then PBE0-D3(BJ), in VASP, 22 runs (2 to 127 atoms): 338 to 1,884 s each on 16 vCPUs (AMD EPYC, Intel Xeon).", "r²SCAN+rVV10 vibrations of the reacting atoms, by finite differences, in VASP, 24 runs (125 to 127 atoms): 700 to 1,595 s each on 16 vCPUs (AMD EPYC, Intel Xeon).", "r²SCAN+rVV10 single points with no spin, opposed spins and as a triplet, in VASP, 12 runs (127 atoms): 443 to 1,837 s each on 16 vCPUs (AMD EPYC, Intel Xeon).", "r²SCAN+rVV10 relaxation of the film once the gas is taken out, in VASP, with the learned potential PET-MAD choosing the steps, 6 runs (125 atoms): 201 to 441 s each on 16 vCPUs (AMD EPYC).", "r²SCAN+rVV10 relaxation and vibrations of the free gas, in VASP (2 atoms): 370 s on 16 vCPUs (AMD EPYC)."]}